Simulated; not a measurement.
{"formula": "Mn2VGa", "space_group": "Fm-3m", "property": "surface energy and work function", "of": {"face": "(1 1 0)", "termination": "Mn2VGa, with Mn2VGa at 2.14 Å beneath it as cut"}, "method": {"name": "r²SCAN on a slab", "program": "dft", "known_error": "In our r²SCAN tests on four faces of Fe and Ni, work functions were 0.25 to 1.0 eV too low, and Fe's mean surface energy matched measurement; other magnets' are untested."}, "notes": ["The slab was started in the crystal's magnetic order, and no other was tried at the face.", "The surface stress is rough: in our test on one face of a metal, it went from 0.8 to 1.9 N/m with the mesh and the thickness.", "The moments are sizes, for each element's outermost atoms, however deep those lie. Each is within a sphere whose radius is about 0.4 of its atom's shortest bond, so a change in that bond at the face changes the value by that alone.", "The cut breaks 15.4 Mn–Ga (2.62 Å), 15.4 Mn–Mn (3.03 Å), 15.4 Mn–V (2.62 Å) and 15.4 V–Ga (3.03 Å) bonds per nm², for the two new faces together.", "The slab is bare and stoichiometric. A learned potential (PET-OMat) chose its cut and starting positions, from which r²SCAN relaxed it. A reconstruction may have been missed, and no other thickness was tried.", "The remaining notes are on the crystal's structure and ground state.", "r²SCAN can give a metal moments that are too large, or that the real one lacks, and can choose the wrong order.", "r²SCAN's large moments on Mn made several metals' volumes over 5% too large in our tests."], "values": {"surface_energy_J_per_m2": 1.7, "work_function_eV": 4.47, "tensile_surface_stress_averaged_over_directions_N_per_m": 0.6, "outer_atoms_move_out_from_slab_middle_A": {"Mn": 0.03, "V": -0.04, "Ga": -0.03}, "moment_within_spheres_of_topmost_atoms_μB": {"Mn": 3.77, "V": 2.25}, "their_moment_within_spheres_in_the_crystal_μB": {"Mn": 3.38, "V": 2.01}}, "structure": {"cell": {"a": 6.052}, "sites": [["Mn", "8c", 0.25, 0.25, 0.25], ["V", "4a", 0, 0, 0], ["Ga", "4b", 0.5, 0.5, 0.5]], "relaxed_in": "r²SCAN", "starting_structure": "a calculated one from the Materials Project", "slab": {"atoms": 20, "thickness_A": 10.7, "surface_cell": {"a": 4.28, "b": 6.05, "gamma": 90.0}}}, "ground_state": {"method": "r²SCAN", "program": "dft", "energy_above_hull_meV_per_atom": 0, "magnetic_order": "ferrimagnetic"}, "run_times": {"this_property": ["The learned potential PET-OMat, first guess at the structure, which DFT may not use (4 atoms): 11 s on 4 vCPUs (AMD EPYC).", "The learned potential PET-OMat, screening and relaxations of candidate slabs, 3 runs (at most 96 atoms): from 22 s (1 face) to 90 s (8 faces) on 16 vCPUs (AMD EPYC), summing to 2.3 min.", "r²SCAN relaxation in a fixed cell, 4 runs (spin-polarised, cell with vacuum): from 21 s (12 atoms, 81 k-points, 5 steps) to 2.2 min (24 atoms, 45 k-points, 6 steps) on 16 vCPUs (AMD EPYC), summing to 3.5 min.", "r²SCAN single point, 5 runs (spin-polarised): from 27 s (12 atoms, 169 k-points, cell with vacuum) to 2.5 min (24 atoms, 104 k-points, cell with vacuum) on 16 vCPUs (AMD EPYC), summing to 5.9 min.", "r²SCAN single point, 3 runs (4 atoms, spin-polarised): from 59 s (3,211 k-points) to 98 s (3,627 k-points) on 4 vCPUs (AMD EPYC), summing to 3.8 min.", "Together these used 3.4 vCPU-hours.", "These runs were for 4 cuts of its faces together."]}}